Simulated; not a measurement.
{"title": "Electromigration: the electrons' wind on Ni as it jumps into a vacancy of Ni2Si", "method": "Plane-wave PAW DFT, at 570 eV with a Fermi–Dirac smearing of 0.1 eV and no spin–orbit coupling, in a cell of 96 sites at the cold lattice. r²SCAN relaxed this named jump's ends, from shaken starts, and its path, by a nudged elastic band of five images that also tried three routes to the side, and searched its start and top for lower electronic states. Other routes through the crystal weren't searched here. On a spline through that band, and with no further relaxation, 11 images gave self-consistent Hamiltonians on 5×5×5 k-points, which the program projected on s, p and d orbitals on 2×2×2. The highest energy is that of a parabola through the top three. The wind is from our own script, and not from that program. It sets each Hamiltonian into the infinite crystal, solves for the scattered waves at the Fermi level (broadened by 0.06 eV) to all orders, fills them as a current would with one relaxation time for all, and sums their work on the atom and its yielding neighbours. Between images it interpolates the Hamiltonians by a cubic, and takes more points of that wherever the force peaks. PBEsol, RPBE and LAK take the same path, scaled to each one's own volume of the crystal, and start from the same spin state. This is a jump in the bulk, whereas atoms in a thin line mostly move along its boundaries and faces. LAK's energies aren't given.", "our tests": "From cells of 64 sites to ones of 108 or 125, r²SCAN's K changed by 1 to 11% for the own atoms of Al, Cu and Mo, by 9 µΩ·cm (over half of a value near zero) for Rh's, and by 40% for Ni in NiAl. From about 100 sites to twice as many, it changed by 7% for that jump and by 4% for one of Al in CuAl2. Twice as many images changed it by 2% or less for Mn in Cu and Nb in Al3Nb, by 3 and 12 µΩ·cm (17% and nearly all, of values near zero) for Ir in IrAl and Rh in RhSi, and by 6 to 48% for Co in Cu, Rh, Ir, W and Co2Si, whose electronic state seems to switch on the way. A band of 11 images changed it by at most 5% in five crooked jumps, and twice the broadening raised Mo's by 11%. On unrelaxed jumps in PBEsol, a rough second route through the program's own linear response gave the force at the top within about 15% in Cu and Al and 35% in Mo. The single relaxation time is untested, and matters most where electrons and holes nearly cancel.", "lab check": "This method missed its lab check. Against 14 firmly measured effective charges times resistivities, nearly all in noble or simple metals, the main method had the wrong sign in 1 (sodium, whose cold cell distorted), and erred by a factor of 1.7 on average, with a wrong sign counted as tenfold. Against 14 less certain ones it had the wrong sign in 4, and the factor was 3.3. In transition metals its sign was wrong in 3 of 4. Most measurements include the direct force, and laboratories differ severalfold. We found none for Ru, Mo, Rh, Ir, W or a compound.", "host": {"formula": "Ni2Si", "structure": "δ phase", "space group": "Pnma (62)", "a, b and c in r²SCAN, Å": [4.929, 3.699, 7.012]}, "jump": {"sites": "from the Ni site 4c (number 1) to the Ni site 4c (number 2)", "length, Å": 2.54, "in units of a, b and c": [-0.29, -0.5, 0.15], "its path, in r²SCAN": "With its copies this jump leads only along chains. By itself it then carries matter only that way, so K along the jump needn't be that of the drift."}, "result": {"about": "K is the current's work over the whole jump, divided by the jump's length, the charge e and the current density. It's negative where the atom is pushed along the electrons' flow, towards the anode, and K over the metal's resistivity is the wind's part of this jump's effective charge Z*. The field's direct force isn't in it. An element's measured Z* combines all the jumps that carry it through the crystal, and a solute's also has the flow of vacancies around it.", "the wind's coefficient K, in µΩ·cm, for a current along the jump": {"r²SCAN": -138, "PBEsol": -138, "RPBE": -138, "LAK": -140}, "K with the Fermi level 0.05 eV lower and higher, in r²SCAN": [-135, -140], "direction": "As calculated, with the current along the jump, the wind pushes it along the electrons' flow in each method, and their range is 1% of their mean. K's real sign may be the opposite, since this method often had the wrong sign against the few, uncertain measurements in transition metals.", "K for other currents, over the jump's length in their direction, in r²SCAN": {"along a": -106, "along b": -169, "along c": -99}, "the size of its mean force at 10 MA/cm², in r²SCAN, eV/µm": 0.14, "the highest energy over the start, with no current, eV": {"r²SCAN": 0.98, "PBEsol": 1.04, "RPBE": 0.81}, "rates": {"about": "The common logarithm of (kT/h) exp(−E/kT), per second, for this jump once the vacancy is there, with the highest energy as E. The prefactor is assumed, so it may be a power of ten or two off. In our tests, larger cells changed such barriers by up to 7%, or by up to about 2.5 powers of ten at 105 °C.", "105 °C": {"r²SCAN": -0.2, "PBEsol": -1.0, "RPBE": 2.1}, "400 °C": {"r²SCAN": 5.8, "PBEsol": 5.4, "RPBE": 7.1}}, "the highest energy over the end, for the jump back, eV": {"r²SCAN": 0.97, "PBEsol": 0.97, "RPBE": 0.8}}, "along the path, in r²SCAN": {"the atom's progress along the jump at each image, Å": [0.0, 0.18, 0.41, 0.7, 0.99, 1.29, 1.58, 1.88, 2.15, 2.36, 2.51], "energy at each image, eV": [0.0, 0.08, 0.29, 0.61, 0.88, 0.98, 0.87, 0.59, 0.28, 0.08, 0.01], "K in each stretch between images, µΩ·cm": [98, 88, -18, -207, -384, -426, -285, -74, 44, 66], "its nearest atoms in r²SCAN, Å": {"at the start": ["2 Si at 2.32", "1 Si at 2.33", "1 Si at 2.50", "1 Ni at 2.52", "3 Ni at 2.54", "1 Si at 2.57", "1 Ni at 2.61", "1 Ni at 2.65", "1 Ni at 2.70"], "at the top": ["2 Si at 2.19", "1 Si at 2.23", "1 Ni at 2.50"]}, "the whole defect's resistivity, µΩ·cm per at.%": {"by our script, with Ziman's formula, along the jump": {"at the start": 12.0, "at the middle image": 29.0}, "at the start, as a mean over directions": {"by that formula": 11.9, "by the program's own solver, in r²SCAN": 10.3}}}, "series": ["The electrons' wind on the host atoms in conductors for wiring"], "structures, in r²SCAN": {"crystal": {"primitive vectors, Å": [[0.0, -3.699, 0.0], [-4.9287, 0.0, 0.0], [0.0, 0.0, -7.0117]], "atoms, Å": ["Si -1.0332 -2.7742 -6.2098", "Si -3.8955 -0.9247 -0.8019", "Si -3.4975 -2.7742 -4.3077", "Si -1.4312 -0.9247 -2.7039", "Ni -0.2097 -2.7742 -1.4455", "Ni -4.719 -0.9247 -5.5661", "Ni -2.6741 -2.7742 -2.0603", "Ni -2.2546 -0.9247 -4.9514", "Ni -0.8422 -2.7742 -3.9257", "Ni -4.0865 -0.9247 -3.086", "Ni -3.3066 -2.7742 -6.5918", "Ni -1.6221 -0.9247 -0.4198"], "supercell, in primitive vectors": [[-2, 0, -1], [2, 0, -1], [0, -2, -1]]}, "the jump's two sites, Å": [[-0.2097, -2.7742, -1.4455], [-1.6221, -4.6237, -0.4198]], "the atom and its nearest at the start, from its first site": ["Ni 0.007 -0.01 -0.011", "Si 1.255 -1.851 0.639", "Si 1.241 1.849 0.632", "Si -0.838 -0.081 2.158", "Si -1.239 -1.851 -1.16", "Ni -2.447 0.001 -0.583", "Ni 2.469 0.002 -0.633", "Ni -1.403 1.837 1.017", "Ni -0.657 -0.012 -2.467", "Si -1.222 1.858 -1.274", "Ni 1.835 -0.002 1.849", "Ni 1.02 -1.851 -1.623", "Ni 1.046 1.862 -1.655", "Si 1.616 0.001 -2.864", "Ni 0.44 -1.851 2.869", "Ni 0.404 1.82 2.884", "Ni -3.101 0.03 1.874", "Ni 0.006 -3.693 -0.011", "Ni -0.006 3.69 -0.026", "Si -3.477 -1.851 0.676"], "the atom and its nearest at the top, from its first site": ["Ni -0.572 -1.034 0.537", "Si -0.814 0.046 2.422", "Si 1.447 -1.89 0.624", "Si -1.373 -1.905 -1.35", "Ni -2.469 0.072 -0.668", "Ni 0.441 -1.854 2.818", "Ni -0.019 -3.629 0.034", "Ni 0.975 -1.847 -1.601", "Si -3.34 -1.853 0.629", "Ni 1.832 0.003 1.852", "Ni -3.011 0.006 1.837", "Ni -1.321 1.787 1.013", "Si -0.859 -3.613 2.187", "Ni -0.621 -0.005 -2.437", "Ni -2.011 -1.857 3.413", "Si 1.19 1.801 0.63", "Ni 2.444 0.01 -0.597", "Si -1.171 1.867 -1.267", "Ni -2.483 -3.769 -0.613", "Ni 0.445 1.872 2.907", "Ni 1.904 -3.725 1.869"]}, "run_times": ["r²SCAN relaxation of the perfect crystal (12 atoms): 24 s on 8 vCPUs (AMD EPYC).", "r²SCAN relaxations and nudged elastic band in the DFT code (95 atoms): 3,143 s on 16 vCPUs (AMD EPYC).", "r²SCAN single points along a jump, with their models in local orbitals, in the DFT code (95 atoms): 5,216 s on 32 vCPUs (Intel Xeon).", "PBEsol stresses of the perfect crystal, for its volume, in the DFT code (12 atoms): 58 s on 8 vCPUs (AMD EPYC).", "PBEsol single points along a jump, with their models in local orbitals, in the DFT code (95 atoms): 2,216 s on 32 vCPUs (AMD EPYC).", "RPBE stresses of the perfect crystal, for its volume, in the DFT code (12 atoms): 58 s on 8 vCPUs (AMD EPYC).", "RPBE single points along a jump, with their models in local orbitals, in the DFT code (95 atoms): 8,411 s on 32 vCPUs (Intel Xeon).", "LAK stresses of the perfect crystal, for its volume, in the DFT code (12 atoms): 73 s on 8 vCPUs (AMD EPYC).", "LAK single points along a jump, with their models in local orbitals, in the DFT code (95 atoms): 5,070 s on 32 vCPUs (Intel Xeon).", "r²SCAN residual resistivity in the DFT code (95 atoms): 514 s on 16 vCPUs (AMD EPYC)."]}